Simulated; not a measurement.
{"formula": "LuVO4", "space_group": "I4_1/a", "property": "spin–orbit splittings at the band edges", "method": {"name": "r²SCAN with spin–orbit coupling", "program": "dft", "known_error": "In our tests on 11 semiconductors with no atom heavier than tellurium, r²SCAN's split-off energies were typically 5% under the measured ones (in Carrier and Wei, arXiv:cond-mat/0403409), while its gaps are usually too narrow, and its spin splittings have had only one test against measurement (Sakano et al., arXiv:1205.3005)."}, "notes": ["The bands, and so the gap, were made self-consistent with spin–orbit coupling, with no atom moved.", "The crystal has an inversion, which with time reversal keeps every level twofold, so no band's spins are split.", "r²SCAN puts lutetium's filled 4f level too high, so it may form the valence top here or mix into it, where a real crystal's doesn't.", "The remaining notes are on the crystal's structure and ground state.", "A real form can lie above another if it is made at high pressure or temperature. DFT can also misrank two forms, as r²SCAN puts rutile above anatase, and hcp Co above bcc.", "In our tests on thirteen oxides of pentavalent V, the gap in r²SCAN was from 13% narrower than the measured one to 30% wider, and more often wider."], "values": {"r²SCAN_gap_without_the_coupling_eV": 2.94, "r²SCAN_gap_with_the_coupling_eV": 2.93, "valence_top_at": "Γ", "conduction_bottom_at": "Γ", "valence_spin_splitting_meV": 0, "valence_spin_splitting_coefficient_α_eV_Å": 0, "conduction_spin_splitting_meV": 0, "conduction_spin_splitting_coefficient_α_eV_Å": 0}, "measured": ["Measured on LuVO4 (I41/amd): band gap 3.8 eV (single crystal).", "Measured on LuVO4 (I41/amd): band gap 3.87 eV (luminescence excitation spectra)."], "structure": {"origin_choice": 2, "cell": {"a": 4.97, "c": 10.991}, "sites": [["Lu", "4a", 0, 0.25, 0.125], ["V", "4b", 0, 0.25, 0.625], ["O", "16f", 0.1502, 0.006, 0.2938]], "relaxed_in": "r²SCAN", "starting_structure": "a calculated one from the Materials Project"}, "ground_state": {"method": "r²SCAN", "program": "dft", "energy_above_hull_meV_per_atom": 21, "magnetic_order": "none"}, "notes_on_the_results": {"notes": ["Without the coupling, neither edge is a threefold level that lies clear of the other bands, so no split-off energy is given.", "The remaining notes are on the crystal's structure and ground state.", "The crystal's relaxation began in space group C2/c with 12 atoms in the primitive cell, and ended within 0.03 Å of the higher symmetry of space group I4_1/a.", "The crystal lies 21 meV per atom above another structure of this formula, a measured one (COD 9013518) in space group I4_1/amd."]}, "run_times": {"this_property": ["r²SCAN+SOC single point with band energies (12 atoms, 75 k-points, with a search for the band edges): 39 s on 16 vCPUs (AMD EPYC)."]}}